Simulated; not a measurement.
{"series": "Capture at the levels of C_N–Ga_Al in wurtzite AlN", "what_changes": "the charge", "about": "These values are gathered from the members' own records, and the series may have further members that aren't given here. A pair of members is compared in the methods that have both. The methods disagree on it if two put it in opposite orders, each by more than any stated margin, and it's otherwise too close to tell if one is within that margin. Signs are counted likewise. A percentage is null where the mean size is within the margin. Agreement between methods doesn't show that they're right.", "quantities": [{"quantity": "the level above the valence band, in eV", "methods_and_checks": ["DFT, in supercells of 120 to 224 sites, with the screened hybrid HSE06, r²SCAN with 1/ε∞ of exact exchange (DD-r²SCAN), the middle-range hybrid HISS and plain r²SCAN. Each has its own band edges and its own curves, along the line between the two charges' minima. A small v is a vacancy. HSE06's levels passed their lab check, missing 55 measured ones, mostly in Si, Ge and GaN, by 0.13 eV on average (10% of the gap), while HISS's and r²SCAN's failed it. HSE06's differences within a host missed by 0.14 eV, nearly their own mean size, its only three in oxides were about 0.4 eV too shallow, and no gate oxide or silicon nitride was checked."], "members": [{"member": "(+1/0)", "HSE06": 0.7, "DD-r²SCAN": 1.17, "HISS": 1.11, "r²SCAN": 0.25}, {"member": "(0/-1)", "note": "Its own record has further notes.", "HSE06": 1.66, "DD-r²SCAN": 2.22, "HISS": 2.15, "r²SCAN": 1.21}], "agreement": {"margin": 0.03, "all methods": {"on_each_member's_sign": {"agree": 2, "disagree": 0}, "on_each_pair's_order": {"disagree": 0}}, "DD-r²SCAN against HSE06": {"on_each_member's_sign": {"agree": 2, "disagree": 0}, "on_each_pair's_order": {"disagree": 0}, "mean_difference": 0.515, "mean_absolute_difference_as_percent_of_the_mean_size": 43.6, "mean_absolute_difference_in_changes_between_members_as_percent_of_their_mean_size": 9.4}, "HISS against HSE06": {"on_each_member's_sign": {"agree": 2, "disagree": 0}, "on_each_pair's_order": {"disagree": 0}, "mean_difference": 0.45, "mean_absolute_difference_as_percent_of_the_mean_size": 38.1, "mean_absolute_difference_in_changes_between_members_as_percent_of_their_mean_size": 8.3}, "r²SCAN against HSE06": {"on_each_member's_sign": {"agree": 2, "disagree": 0}, "on_each_pair's_order": {"disagree": 0}, "mean_difference": -0.45, "mean_absolute_difference_as_percent_of_the_mean_size": 38.1, "mean_absolute_difference_in_changes_between_members_as_percent_of_their_mean_size": 0.0}}}, {"quantity": "the mean of the two charges' relaxation energies, in eV", "methods_and_checks": ["DFT, in supercells of 120 to 224 sites, with the screened hybrid HSE06, r²SCAN with 1/ε∞ of exact exchange (DD-r²SCAN), the middle-range hybrid HISS and plain r²SCAN. Each has its own band edges and its own curves, along the line between the two charges' minima. A small v is a vacancy. These missed their lab check: 20 in HSE06, mostly in GaN, were too large by 0.17 eV on average (53% of their mean), as an offset and not a factor, though changes within a host were good to 28%."], "members": [{"member": "(+1/0)", "HSE06": 0.72, "DD-r²SCAN": 0.8, "HISS": 0.88, "r²SCAN": 0.58}, {"member": "(0/-1)", "note": "Its own record has further notes.", "HSE06": 0.75, "DD-r²SCAN": 0.81, "HISS": 0.86, "r²SCAN": 0.69}], "agreement": {"margin": 0.03, "all methods": {"on_each_member's_sign": {"agree": 2, "disagree": 0}, "on_each_pair's_order": {"agree": 0, "disagree": 0}}, "DD-r²SCAN against HSE06": {"on_each_member's_sign": {"agree": 2, "disagree": 0}, "on_each_pair's_order": {"agree": 0, "disagree": 0}, "mean_difference": 0.07, "mean_absolute_difference_as_percent_of_the_mean_size": 9.5, "mean_absolute_difference_in_changes_between_members_as_percent_of_their_mean_size": 66.7}, "HISS against HSE06": {"on_each_member's_sign": {"agree": 2, "disagree": 0}, "on_each_pair's_order": {"agree": 0, "disagree": 0}, "mean_difference": 0.135, "mean_absolute_difference_as_percent_of_the_mean_size": 18.4, "mean_absolute_difference_in_changes_between_members_as_percent_of_their_mean_size": 166.7}, "r²SCAN against HSE06": {"on_each_member's_sign": {"agree": 2, "disagree": 0}, "on_each_pair's_order": {"agree": 0, "disagree": 0}, "mean_difference": -0.1, "mean_absolute_difference_as_percent_of_the_mean_size": 13.6, "mean_absolute_difference_in_changes_between_members_as_percent_of_their_mean_size": 266.7}}}, {"quantity": "the classical barrier to capturing a hole, in eV, where the level is in the gap and the curves give one under 2.5", "methods_and_checks": ["DFT, in supercells of 120 to 224 sites, with the screened hybrid HSE06, r²SCAN with 1/ε∞ of exact exchange (DD-r²SCAN), the middle-range hybrid HISS and plain r²SCAN. Each has its own band edges and its own curves, along the line between the two charges' minima. A small v is a vacancy. These missed their lab check: half of 16 in HSE06 were 0.12 to 2.3 eV where the measured activation energy is under 0.09, so a high one doesn't show that the real capture is slow."], "members": [{"member": "(+1/0)", "note": "HSE06's, DD-r²SCAN's and HISS's rest on an extended curve.", "HSE06": 0.0, "DD-r²SCAN": 0.09, "HISS": 0.04, "r²SCAN": 0.04}, {"member": "(0/-1)", "note": "Its own record has further notes. HSE06's, DD-r²SCAN's, HISS's and r²SCAN's rest on an extended curve."}]}]}